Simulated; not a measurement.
{"formula": "Rh2Al8Si", "space_group": "C2/m", "property": "electric field gradients and quadrupole couplings", "method": {"name": "r²SCAN", "program": "dft", "known_error": "In our tests on 74 crystals, 83 quadrupole couplings of various elements lay typically 10% from the measured ones, and within 25% four times in five, though small ones can be far off."}, "notes": ["The gradients are for atoms at rest. Vzz is the tensor's principal value of largest size. A coupling is the size of eQVzz/h, for the isotope's tabulated quadrupole moment Q (Stone, IAEA, INDC(NDS)-0833, 2021). A site's number counts its element's sites in the structure's order."], "caution": "Some of these results are doubtful; see the notes after them.", "values": {"sites": {"Rh": {"Vzz_1e21_V_per_m2": -2.69, "asymmetry": 0.52}, "Al1": {"Vzz_1e21_V_per_m2": -2.36, "asymmetry": 0.51, "Vzz_axis": "at 17° to its shortest bond (to Rh)", "isotope": "27Al", "quadrupole_coupling_size_MHz": 8.37, "highest_NQR_line_MHz": 2.4}, "Al2": {"Vzz_1e21_V_per_m2": 3.97, "asymmetry": 0.51, "Vzz_axis": "at 68° to its shortest bond (to Al)", "isotope": "27Al", "quadrupole_coupling_size_MHz": 14.1, "highest_NQR_line_MHz": 4.03}, "Al3": {"Vzz_1e21_V_per_m2": 2.75, "asymmetry": 0.89, "Vzz_axis": "at 67° to its shortest bond (to Al)", "isotope": "27Al", "quadrupole_coupling_size_MHz": 9.74, "highest_NQR_line_MHz": 2.62}, "Si": {"Vzz_1e21_V_per_m2": -2.18, "asymmetry": 0.86}}}, "structure": {"cell": {"a": 6.941, "b": 13.929, "c": 4.703, "beta": 132.56}, "sites": [["Rh", "4g", 0, 0.3424, 0], ["Al", "4h", 0, 0.1016, 0.5], ["Al", "4i", 0.4398, 0, 0.6899], ["Al", "8j", 0.2473, 0.3169, 0.7513], ["Si", "2a", 0, 0, 0]], "relaxed_in": "r²SCAN", "starting_structure": "a calculated one from the Alexandria database"}, "ground_state": {"method": "r²SCAN", "program": "dft", "energy_above_hull_meV_per_atom": 72, "magnetic_order": "none"}, "notes_on_the_results": {"notes": ["By Löwdin's projections, Al1's p orbital along the axis of Vzz holds 0.78 electrons, and the two across it 0.62 each on average; Al2's p orbital along the axis of Vzz holds 0.57 electrons, and the two across it 0.77 each on average; Al3's p orbital along the axis of Vzz holds 0.61 electrons, and the two across it 0.76 each on average. These counts move charge from anions to cations, so they compare only between sites with like neighbours, and to about 0.03 electron. In our tests such counts followed large changes of a gradient, but not always those of about 10%.", "At Rh and Si, a coarser mesh of k-points may change the gradient by up to a quarter, or by 0.04 × 10²¹ V/m² where it is small.", "Where the asymmetry is near 1, Vzz's sign and axis say little."]}, "run_times": {"this_property": ["r²SCAN single point with electric field gradients, 2 runs (11 atoms): 7 s (540 k-points) and 11 s (1,080 k-points) on 16 vCPUs (AMD EPYC).", "r²SCAN single point (11 atoms, 540 k-points): 11 s on 16 vCPUs (AMD EPYC).", "Together these used 7.7 vCPU-minutes."]}}